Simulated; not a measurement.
{"formula": "TiRuRh2", "space_group": "P4/mmm", "property": "plasma frequency and Fermi velocity", "method": {"name": "r²SCAN", "program": "The DFT code and BoltzTraP2 26.3.1", "known_error": "In our tests on 28 metals, its plasma frequencies missed the measured ones by 13% in the median and were mostly too high, most of all in the magnets Fe and FeSn, at 1.7 and 2.6 times the measured."}, "notes": ["BoltzTraP2 interpolated the bands from 322 irreducible k-points. The sums over the Fermi surface are at 300 K, without spin–orbit coupling. The plasma frequency is Drude's, unscreened. All electrons are taken to have one mean free path λ, which isn't calculated. Correlations that make electrons heavier are left out."], "values": {"plasma_frequency_eV": 6.48, "rms_fermi_velocity_1e5_m_per_s": 4.48, "resistivity_times_mean_free_path_1e-16_ohm_m2": 5.87, "lowest_plasma_frequency_eV": 6.24, "highest_plasma_frequency_eV": 6.94, "resistivity_times_mean_free_path_along_best_axis_1e-16_ohm_m2": 5.45, "resistivity_times_mean_free_path_along_worst_axis_1e-16_ohm_m2": 6.1}, "structure": {"cell": {"a": 3.826, "c": 3.813}, "sites": [["Ti", "1a", 0, 0, 0], ["Ru", "1c", 0.5, 0.5, 0], ["Rh", "2e", 0, 0.5, 0.5]], "relaxed_in": "r²SCAN", "starting_structure": "a calculated one from the Alexandria database"}, "ground_state": {"method": "r²SCAN", "program": "dft", "energy_above_hull_meV_per_atom": 80, "magnetic_order": "none"}, "notes_on_the_results": {"notes": ["The plasma frequency is 6.24 eV in the ab plane and 6.94 along c, with a root mean square of 6.48. On their own k-mesh, these sums have 1.12 states per eV and atom at the Fermi level.", "The resistivity times λ is 6.10 × 10⁻¹⁶ Ω m² in the ab plane and 5.45 along c, with a harmonic mean of 5.87."]}, "run_times": {"this_property": ["r²SCAN single point with band energies, 3 runs (4 atoms, 700 k-points): from 8 s (bands at 135 k-points) to 11 s (bands at 320 k-points) on 4 vCPUs (AMD EPYC), summing to 27 s.", "BoltzTraP2, band interpolation and Boltzmann transport, 2 runs (4 atoms, 7 bands): 10 s (135 irreducible k-points) and 11 s (322 irreducible k-points) on 4 vCPUs (AMD EPYC).", "Together these used 3.2 vCPU-minutes."]}}